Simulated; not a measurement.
{"formula": "CeRuSi", "space_group": "P4/nmm", "property": "magnetic ground state among collinear orders", "method": {"name": "r²SCAN", "program": "dft", "known_error": "On compounds of Ce, Yb and the actinides in our tests, it told rightly whether a magnet has a net moment or is an antiferromagnet in 29 of 41, and gave moments to 30 of 43 that have no magnetic order."}, "notes": ["The moments are spins alone, and a site's is that within a sphere whose radius is about 0.4 of its atom's shortest bond.", "The polarisation is averaged over about 0.1 eV.", "A real form can lie above another if it is made at high pressure or temperature. DFT can also misrank two forms, as r²SCAN puts rutile above anatase, and hcp Co above bcc.", "r²SCAN leaves the 4f electron of trivalent Ce at the Fermi level, which can make an insulator a metal. A partly filled 4f shell has several states in r²SCAN, and a calculation can end in one that is up to 0.1 eV per atom above the lowest.", "r²SCAN can give a metal moments that are too large, or that the real one lacks, and can choose the wrong order.", "The moment on Ce is the spin alone, without the orbital moment, which opposes the spin and is usually larger."], "caution": "Some of these results are doubtful; see the notes after them.", "values": {"magnetic_order": "ferromagnetic", "kind_of_order_is_decided_in_this_method": false, "net_moment_μB_per_formula_unit": 1.26, "magnetisation_T": 0.24, "site_moments_μB": {"Ce": 0.97, "Ru": -0.05}, "spin_polarisation_at_fermi_level_percent": 23, "list_of_orders": [{"order": "parallel spins", "energy_meV_per_magnetic_atom": 0}, {"order": "spins opposed in none of the Ce–Ce pairs at 3.88 Å, all at 5.33 Å and all at 6.90 Å", "energy_meV_per_magnetic_atom": 3.2}, {"order": "spins opposed in all of the Ce–Ce pairs at 3.88 Å, none at 5.33 Å and all at 6.90 Å", "energy_meV_per_magnetic_atom": 9.3}, {"order": "spins opposed in 1/4 of the Ce–Ce pairs at 3.88 Å, 1/4 at 5.33 Å and none at 6.90 Å", "energy_meV_per_magnetic_atom": 10.5}]}, "structure": {"origin_choice": 2, "cell": {"a": 4.212, "c": 6.9}, "sites": [["Ce", "2c", 0.25, 0.25, 0.3201], ["Ru", "2a", 0.75, 0.25, 0], ["Si", "2c", 0.25, 0.25, 0.8262]], "relaxed_in": "r²SCAN", "starting_structure": "a measured one from the Crystallography Open Database"}, "measured": ["Measurements find no magnetic order, down to 4.2 K, by magnetic measurements (quoted by Gupta et al., arXiv:1411.4391, 2014)."], "ground_state": {"method": "r²SCAN", "program": "dft", "energy_above_hull_meV_per_atom": 9}, "notes_on_the_results": {"notes": ["By their coarse meshes of k-points, the list's energies can be several meV off.", "The crystal lies 9 meV per atom above another structure of this formula, one built by analogy with a form of TbRuSi, in space group Pnma.", "The magnetic order is undecided, since the lowest states are too close to rank with confidence. One of them has opposed spins and no net moment, and the values are for another.", "This is the lowest state found from ten collinear starts. The list's distances and energies, per Ce, are from rougher runs with fewer k-points, on the structure relaxed from parallel spins. With the two compared states relaxed and with the full k-points, the best other state lies 1.3 meV per Ce higher. The list leaves out further states, from +16.1 up."]}}